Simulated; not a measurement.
{"formula": "KCrH2F6", "space_group": "C2/c", "property": "effective masses", "method": {"name": "r²SCAN+U without spin–orbit coupling or phonons, as the bare bands' conductivity masses, averaged over each edge's carriers at 300 K", "program": "The DFT code and BoltzTraP2 26.3.1"}, "notes": ["The layers lie in the bc plane.", "A carrier's mass is the harmonic mean over directions.", "The distance to the next band is the least at one k-point, among the states within 0.1 eV of the edge.", "A density-of-states mass is that of one band with both spins which would hold as many carriers.", "The moments are held in their order, which a real crystal may have lost at 300 K. Another order, even of nearly the same energy, can halve or double a heavy mass.", "Values are capped at 50 mₑ. A heavier mass is only rough, and the interpolation's noise can make it far too light.", "These masses can depend strongly on the U, and with the same U two codes differed by a quarter in one of our tests. Real carriers in such a crystal may hop as small polarons, which are left out.", "Coordinates of k are in the reciprocal axes of the conventional cell.", "The remaining notes are on the crystal's structure and ground state.", "In our tests on five chlorides and bromides, the gap in r²SCAN with a U was up to 1.5 eV too narrow. We have tested no fluoride, whose gap may be several eV too narrow.", "r²SCAN+U can choose the wrong magnetic order, or give one to a crystal that really has none."], "caution": "Some of these results are doubtful; see the notes after them.", "structure": {"cell": {"a": 10.363, "b": 9.545, "c": 5.451, "beta": 74.84}, "sites": [["K", "4e", 0, 0.1561, 0.25], ["Cr", "4e", 0, 0.573, 0.25], ["H", "8f", 0.141, 0.1616, 0.6923], ["F", "8f", 0.095, 0.4276, 0.016], ["F", "8f", 0.113, 0.289, 0.5643], ["F", "8f", 0.1404, 0.0781, 0.7935]], "relaxed_in": "r²SCAN+U (U = 1 eV on Cr)", "starting_structure": "a calculated one from the Alexandria database"}, "values": {"electron_mass_mₑ": 37, "electron_masses_by_direction_mₑ": {"along c": 13, "normal to the bc plane": "over 50", "along b": "over 50"}, "electron_mass_within_layers_mₑ": 25, "electron_density_of_states_mass_mₑ": 17, "effective_density_of_conduction_states_at_300_K_per_cm3": 1.8e+21, "conduction_bottom_at": "zone-boundary point k = (1, 0, 0)", "distance_to_the_next_conduction_band_of_its_spin_eV": 0.0, "distance_to_the_conduction_bottom_of_the_other_spin_eV": 1.08, "hole_mass_mₑ": 19, "hole_masses_by_direction_mₑ": {"along c": 6.5, "normal to the bc plane": "over 50", "along b": "over 50"}, "hole_mass_within_layers_mₑ": 13, "hole_density_of_states_mass_mₑ": 13, "effective_density_of_valence_states_at_300_K_per_cm3": 1.1e+21, "valence_top_at": "zone-boundary point k = (0.5, 0.5, 0)", "distance_to_the_next_valence_band_of_its_spin_eV": 0.0, "distance_to_the_valence_top_of_the_other_spin_eV": 2.12}, "ground_state": {"method": "r²SCAN+U", "program": "dft", "energy_above_hull_meV_per_atom": 38, "magnetic_order": "ferromagnetic", "kind_of_order_is_decided_in_this_method": false}, "notes_on_the_results": {"notes": ["The conduction band comes within 0.02 eV of its bottom at the zone-boundary point k = (0.5, 0.5, 0) too.", "Electrons, whose edge lies at the zone-boundary point k = (1, 0, 0): 12.8 mₑ along c, 560 normal to the bc plane and 630 along b, with a harmonic mean of 36.7. Within the layers the mass runs from 12.8 mₑ along c to 630 along b, with a harmonic mean of 25.1, or 20.4 with the heavier counted as 50. Their band comes within 0.02 eV of that edge at the zone-boundary point k = (0.5, 0.5, 0), where the gap counts as direct. Their density-of-states mass, that of one band with both spins which would hold as many carriers as all their valleys do, is 17.3 mₑ. At the edge's own wavevector, the next band of its spin lies 0.46 eV higher. Among the states within 0.1 eV of the edge, that vertical distance falls to zero. The other spin's edge lies about 1.08 eV higher.", "Holes, whose edge lies at the zone-boundary point k = (0.5, 0.5, 0): 6.46 mₑ along c, 550 normal to the bc plane and 860 along b, with a harmonic mean of 19.0. Within the layers the mass runs from 6.46 mₑ along c to 860 along b, with a harmonic mean of 12.8, or 11.4 with the heavier counted as 50. Their density-of-states mass, that of one band with both spins which would hold as many carriers as all their valleys do, is 12.5 mₑ. At the edge's own wavevector, the next band of its spin lies 0.16 eV lower. Among the states within 0.1 eV of the edge, that vertical distance falls to zero. The other spin's edge lies about 2.12 eV lower.", "The remaining notes are on the crystal's structure and ground state.", "The crystal's relaxation moved far from the starting structure.", "The magnetic order is undecided, since the lowest states are too close to rank with confidence."], "on_the_method": {"known_error": "We have no test on magnets or on bands as narrow as its electrons' and holes', whose masses depend strongly on the functional and the U, and whose real carriers often hop as small polarons."}}, "run_times": {"this_property": ["r²SCAN+U single point with band energies, 5 runs (20 atoms, 192 k-points, spin-polarised): from 13 s (bands at 66 k-points) to 26 s (bands at 320 k-points) on 16 vCPUs (AMD EPYC), summing to 1.8 min.", "BoltzTraP2, band interpolation and Boltzmann transport (20 atoms, 6 bands, 583 irreducible k-points): 7 s on 4 vCPUs (AMD EPYC).", "Together these used 28 vCPU-minutes."]}}